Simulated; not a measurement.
{"formula": "Zr3RuCu2", "space_group": "P-3m1", "property": "Mössbauer parameters", "of": {"nucleus": "99Ru"}, "method": {"name": "r²SCAN", "program": "dft", "known_error": "In our tests its isomer shifts missed 11 measured ones by 0.06 mm/s on average, of a range of 1.9."}, "notes": ["The parameters are for atoms at rest. Velocities are for the γ ray of 89.4 keV. The coupling is eQVzz, for the excited level's tabulated quadrupole moment Q of +231 mb (Stone, IAEA, INDC(NDS)-0833, 2021).", "The isomer shift is against Ru metal, from the density at the nucleus by a straight line that is fitted to the measured shifts of 11 sites. Four of those are complex ions, which we calculated in salts of our own choice. We haven't compared this nucleus's calculated couplings with measured ones."], "structure": {"cell": {"a": 4.6, "c": 5.673}, "sites": [["Zr", "1a", 0, 0, 0], ["Zr", "2d", "1/3", "2/3", 0.337], ["Ru", "1b", 0, 0, 0.5], ["Cu", "2d", "1/3", "2/3", 0.8455]], "relaxed_in": "r²SCAN", "starting_structure": "a calculated one from the Alexandria database"}, "values": {"sites": {"Ru": {"isomer_shift_mm_per_s": 0.26, "quadrupole_coupling_mm_per_s": -0.12, "Vzz_1e21_V_per_m2": -1.51, "asymmetry": 0, "Vzz_axis": "along c (towards a neighbouring Zr)"}}}, "ground_state": {"method": "r²SCAN", "program": "dft", "energy_above_hull_meV_per_atom": 38, "magnetic_order": "none"}, "notes_on_the_results": {"notes": ["By Löwdin's projections, Ru's d orbitals hold 7.45 electrons, and dxy + dx²−y² − (dxz + dyz)/2 − dz² is 0.00, with z along the axis of Vzz. These counts move charge from anions to cations, so they compare only between sites with like neighbours, and to about 0.03 electron. A positive imbalance makes Vzz more positive, but uneven p orbitals, which aren't counted, often outweigh it."]}, "run_times": {"this_property": ["r²SCAN single point with electric field gradients (6 atoms, 3,888 k-points): 16 s on 16 vCPUs (AMD EPYC).", "r²SCAN single point with electric field gradients (6 atoms, 2,112 k-points): 21 s on 4 vCPUs (AMD EPYC).", "r²SCAN single point (6 atoms, 972 k-points): 14 s on 4 vCPUs (AMD EPYC).", "Together these used 6.6 vCPU-minutes."]}}